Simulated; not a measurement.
{"formula": "AgRuF5", "space_group": "C2/c", "property": "Mössbauer parameters", "of": {"nucleus": "99Ru"}, "method": {"name": "r²SCAN", "program": "dft", "known_error": "In our tests its isomer shifts missed 11 measured ones by 0.06 mm/s on average, of a range of 1.9."}, "notes": ["The parameters are for atoms at rest. Velocities are for the γ ray of 89.4 keV. The coupling is eQVzz, for the excited level's tabulated quadrupole moment Q of +231 mb (Stone, IAEA, INDC(NDS)-0833, 2021).", "The hyperfine field rests on the calculated magnetic order, leaves out its orbital and dipolar parts, which can be as large, and isn't given as a value. In our tests on two oxides, with parallel spins, it was 0.9 and 2.9 times the measured one.", "The isomer shift is against Ru metal, from the density at the nucleus by a straight line that is fitted to the measured shifts of 11 sites. Four of those are complex ions, which we calculated in salts of our own choice. We haven't compared this nucleus's calculated couplings with measured ones.", "The gradients are those of the magnetic state, whose order, uneven filling of the orbitals or slight distortion can give a site a gradient or an asymmetry that the structure's symmetry forbids.", "The gradient at Ru depends on how its open d shell is filled, which spin–orbit coupling, left out here, can change. In our tests on four salts of Fe with nearly degenerate d orbitals, the splittings were mostly 1.6 to 3 times too large.", "Where the asymmetry is near 1, the signs and Vzz's axis say little.", "The remaining notes are on the crystal's structure and ground state.", "r²SCAN can choose the wrong magnetic order, or give one to a crystal that really has none."], "caution": "The crystal's structure or ground state is in some doubt; see the notes after the results.", "values": {"sites": {"Ru": {"isomer_shift_mm_per_s": -0.4, "quadrupole_coupling_mm_per_s": 1.14, "Vzz_1e21_V_per_m2": 14.7, "asymmetry": 0.99, "contact_hyperfine_field_T": null}}}, "structure": {"cell": {"a": 8.91, "b": 10.148, "c": 6.214, "beta": 126.91}, "sites": [["Ag", "4e", 0, 0.1121, 0.25], ["Ru", "4c", 0.25, 0.25, 0], ["F", "4e", 0, 0.6672, 0.25], ["F", "8f", 0.1433, 0.0895, 0.0247], ["F", "8f", 0.256, 0.3084, 0.2925]], "relaxed_in": "r²SCAN", "starting_structure": "a guess, made by putting other elements into another crystal's structure, and relaxing or resizing it with learned potentials"}, "ground_state": {"method": "r²SCAN", "program": "dft", "energy_above_hull_meV_per_atom": 0, "magnetic_order": "antiferromagnetic"}, "notes_on_the_results": {"notes": ["At Ru the asymmetry is so near 1 that the quadrupole coupling and Vzz have no sign.", "At Ru the calculation gives a contact hyperfine field of size 40.0 T.", "By Löwdin's projections, Ru's d orbitals hold 5.89 electrons, and dxy + dx²−y² − (dxz + dyz)/2 − dz² is −0.39, with z along the axis of Vzz. These counts move charge from anions to cations, so they compare only between sites with like neighbours, and to about 0.03 electron. A positive imbalance makes Vzz more positive, but uneven p orbitals, which aren't counted, often outweigh it.", "The remaining notes are on the crystal's structure and ground state.", "An estimate puts this formula's other structure higher. It rests on a stored DFT result in the DFT code's r²SCAN+rVV10, shifted by a fit to the scale of the DFT code's r²SCAN. Only the shift depends on a structure that a learned potential relaxed.", "Without a U, the gap in r²SCAN of a compound with moments on an open d shell can be several times too narrow.", "The ground state leaves out spin–orbit coupling, which is strong on Ru, and can change or remove the moments, and with them the order and any gap."]}, "run_times": {"this_property": ["r²SCAN single point with electric field gradients (28 atoms, 96 k-points, spin-polarised): 2.2 min on 16 vCPUs (AMD EPYC).", "r²SCAN single point (28 atoms, 96 k-points, spin-polarised): 2.0 min on 16 vCPUs (AMD EPYC).", "Together these used 67 vCPU-minutes."]}}